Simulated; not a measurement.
{"formula": "ErTi2Ga4", "space_group": "I4/mmm", "property": "orbital make-up of the electronic states", "method": {"name": "r²SCAN, with Löwdin's projections of the states", "program": "our DFT code", "known_error": "In our tests on 61 crystals, our DFT code and VASP agreed within 0.05 eV on a centre and 1 point on a share nine times in ten, but another choice of orbitals often changes a share by 10 to 60% of itself, and typically moves a centre by 0.1 eV, or by 0.3 for an early metal's d and 0.7 for a metal's p."}, "notes": ["Our DFT code projects the states on free atoms' orbitals, made orthogonal by Löwdin's method, and our own script averages over energy, so counts and shares are approximate.", "A shell's centre is the mean energy of the middle 80% of its filled states, over all its element's atoms, and its marks are the means around their 10% and 90% points. Its count includes its share of the bonds, so a formally empty shell has one too.", "Energies are from the Fermi level, and states are counted down to −17 eV. A shell may have gaps between its marks, so its centre is a mean and needn't be a level. Weight in a distant band can pull a mark far out, and the centre too.", "Densities of states are of both spins, and are converged to about 5%, except beside narrow peaks and in dips. Those at the Fermi level are averaged over about 0.1 eV, so beside a steep edge they take in its tail.", "The rest of the states lies in shells that aren't named, such as most elements' outer s, or in no orbital, as between the atoms. Most metals' empty p shells aren't projected on, so their neighbours' counts and shares take in part of that weight.", "The d shell of Er is wide enough to take in part of the neighbours' states, so its weight in the filled states and at the Fermi level can be too high.", "The remaining notes are on the crystal's structure and ground state.", "Er is calculated as trivalent, with its 4f electrons held in the core, so their moment and levels are left out. Its PAW file is pslibrary's, regenerated with an added f projector that was set by agreement with VASP.", "r²SCAN can give a metal moments that are too large, or that the real one lacks, and can choose the wrong order."], "values": {"filled_shells": {"Er 5d": {"electrons_per_atom": 2.2, "centre_eV": -2.35, "lower_mark_eV": -7.1, "upper_mark_eV": -0.3}, "Ti 3d": {"electrons_per_atom": 2.9, "centre_eV": -1.52, "lower_mark_eV": -4.5, "upper_mark_eV": -0.3}, "Ga 4s": {"electrons_per_atom": 1.1, "centre_eV": -6.81, "lower_mark_eV": -9.5, "upper_mark_eV": -3.0}, "Ga 4p": {"electrons_per_atom": 2.3, "centre_eV": -3.09, "lower_mark_eV": -7.5, "upper_mark_eV": -0.9}}, "states_at_the_fermi_level_per_eV_per_atom": 0.5, "mean_states_per_eV_per_atom_in_ranges_from_the_fermi_level": {"−1.5 to 0 eV": 0.62, "−0.3 to 0 eV": 0.57, "0 to 0.3 eV": 0.45, "0 to 1.5 eV": 0.53}, "shares_at_the_fermi_level_percent": {"Ti 3d": 60, "Ga 4p": 21, "Er 5d": 12, "Ga 4s": 2, "the rest": 4}, "states_at_the_fermi_level_per_eV_per_atom_of_its_element": {"Er 5d": 0.44, "Ti 3d": 1.06, "Ga 4s": 0.017, "Ga 4p": 0.19}}, "structure": {"cell": {"a": 6.647, "c": 5.529}, "sites": [["Er", "2a", 0, 0, 0], ["Ti", "4d", 0, 0.5, 0.25], ["Ga", "8h", 0.305, 0.305, 0]], "relaxed_in": "r²SCAN", "starting_structure": "a measured one from the Crystallography Open Database"}, "ground_state": {"method": "r²SCAN", "program": "our DFT code", "energy_above_hull_meV_per_atom": 7, "magnetic_order_without_4f_moments": "antiferromagnetic"}, "notes_on_the_results": {"notes": ["Within 1.5 eV of the Fermi level the density of states, per eV and atom and averaged over about 0.1 eV, is highest (0.77) at −0.35 eV. Within 1.5 eV of the Fermi level it is lowest (0.42) at +0.25 eV."]}, "run_times": {"this_property": ["Our DFT code, r²SCAN single point with density of states (14 atoms, 252 k-points, 1,200-point k-mesh for the density of states, spin-polarised): 84 s on 16 vCPUs (AMD EPYC)."]}}